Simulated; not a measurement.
{"formula": "Ba3SrTa2O9", "space_group": "P-3m1", "property": "electronic permittivity and Born charges", "method": {"name": "HSE06 perturbation theory, with the ions held, on the structure from r²SCAN", "program": "dft", "known_error": "In our tests of HSE06 on 19 crystals without moments, the electronic permittivity was typically 2% from the measured one, and at worst 35% too low."}, "notes": ["The indices and the reflectance, at normal incidence, hold well below the gap and above the vibrations, and the polarisability is by Clausius and Mossotti's relation. A single permittivity is a mean over directions, and the single index and the reflectance follow from the mean electronic permittivity. The principal indices are listed lowest first, and the birefringence is their spread.", "Tensors have x along a and y in the plane of a and b, and a Born tensor is that of the atom at its site's listed position, with a row for each direction of the field. An element's sites are numbered in the structure's order.", "The values leave out spin–orbit coupling.", "The remaining notes are on the crystal's structure and ground state.", "In a wide-gap oxide of Ti, V, Nb, Ta, Mo or W, the gap in r²SCAN is typically 0 to 15% below the measured edge of absorption, by our tests.", "With spin–orbit coupling a gap in r²SCAN is usually too narrow, so it needn't be nearer the real one than the gap without."], "caution": "Some of these results are doubtful; see the notes after them.", "structure": {"cell": {"a": 5.962, "c": 7.571}, "sites": [["Ba", "1a", 0, 0, 0], ["Ba", "2d", "1/3", "2/3", 0.3108], ["Sr", "1b", 0, 0, 0.5], ["Ta", "2d", "1/3", "2/3", 0.8354], ["O", "3e", 0.5, 0, 0], ["O", "6i", 0.1781, 0.8219, 0.7001]], "relaxed_in": "r²SCAN", "starting_structure": "a calculated one from the Materials Project"}, "values": {"electronic_permittivity": 3.9, "refractive_index": 1.97, "principal_refractive_indices": [1.939, 1.993, 1.993], "birefringence": 0.053, "reflectance_below_the_gap": 0.107, "electronic_polarisability_Å3_per_formula_unit": 27.4, "electronic_permittivity_tensor": [[3.97, 0, 0], [0, 3.97, 0], [0, 0, 3.76]], "born_charges_e": [{"site": "Ba1", "mean": 2.69, "tensor": [[2.97, 0, 0], [0, 2.97, 0], [0, 0, 2.13]]}, {"site": "Ba2", "mean": 2.74, "tensor": [[2.72, 0, 0], [0, 2.72, 0], [0, 0, 2.78]]}, {"site": "Sr", "mean": 3.03, "tensor": [[2.78, 0, 0], [0, 2.78, 0], [0, 0, 3.52]]}, {"site": "Ta", "mean": 6.24, "tensor": [[6.62, 0, 0], [0, 6.62, 0], [0, 0, 5.48]]}, {"site": "O1", "mean": -2.78, "tensor": [[-1.84, 0, 0], [0, -3.94, -1.34], [0, -1.2, -2.58]]}, {"site": "O2", "mean": -2.55, "tensor": [[-3.0, 0.63, -0.89], [0.63, -2.26, 0.51], [-0.87, 0.5, -2.41]]}]}, "ground_state": {"method": "r²SCAN", "program": "dft", "energy_above_hull_meV_per_atom": 0, "magnetic_order": "none"}, "notes_on_the_results": {"notes": ["The structure's stability wasn't tested in HSE06. In r²SCAN a vibration at Γ is imaginary, at 89i cm⁻¹."]}, "run_times": {"this_property": ["HSE06 single point (15 atoms, 18 k-points): 12 s on 16 vCPUs (AMD EPYC).", "HSE06 DFPT permittivity and Born charges with their ground state (15 atoms, 18 k-points, 32-point k-mesh for the field's response in a reduced basis, 2×2×2 k-mesh for the exact exchange in that response): 15 min on 16 vCPUs (AMD EPYC).", "Together these used 4.2 vCPU-hours."]}}